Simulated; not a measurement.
{"formula": "Na2CdCl4", "space_group": "Pbam", "property": "surface energy and band edges", "of": {"face": "(1 1 0)", "termination": "Na, with Cl at 0.46 Å beneath it as cut"}, "method": {"name": "r²SCAN on a slab, with HSE06 for the band edges that are marked so", "program": "dft", "known_error": "In our tests on ten faces, ionisation energies were on average 0.4 eV off in HSE06 and 0.8 in r²SCAN, and up to 1.1 and 1.7 too low (MgO), and seven faces' affinities 0.3 and 0.4 eV off on average, and up to 0.9 and 1.2; the surface energy is untested."}, "notes": ["The band edges are the crystal's own, and leave out the face's states in the gap.", "The cut breaks 14.7 Na–Cl (2.82 to 2.94 Å) bonds per nm², for the two new faces together.", "The slab is bare and stoichiometric. A learned potential (PET-OMat) chose its cut and starting positions, from which r²SCAN relaxed it, with its middle held. A reconstruction may have been missed.", "The remaining notes are on the crystal's structure and ground state.", "The gap of a halide in r²SCAN is typically 25 to 35% too narrow, by our tests."], "caution": "The crystal's structure or ground state is in some doubt; see the notes after the results.", "structure": {"cell": {"a": 7.002, "b": 11.986, "c": 3.928}, "sites": [["Na", "4g", 0.0877, 0.3178, 0], ["Cd", "2b", 0, 0, 0.5], ["Cl", "4g", 0.2478, 0.0434, 0], ["Cl", "4h", 0.1254, 0.7964, 0.5]], "relaxed_in": "r²SCAN", "starting_structure": "a calculated one from the Materials Project", "slab": {"atoms": 42, "thickness_A": 18.1, "surface_cell": {"a": 3.93, "b": 13.88, "gamma": 90.0}}}, "values": {"surface_energy_J_per_m2": 0.28, "ionisation_energy_eV": 7.09, "electron_affinity_eV": 2.7, "ionisation_energy_hse06_eV": 7.65, "electron_affinity_hse06_eV": 2.54, "gap_at_face_eV": 4.04, "filled_surface_states_above_valence_top_eV": 0.35, "tensile_surface_stress_averaged_over_directions_N_per_m": -0.3, "outer_atoms_move_out_from_slab_middle_A": {"Na": -0.53}}, "ground_state": {"method": "r²SCAN", "program": "dft", "energy_above_hull_meV_per_atom": 5, "magnetic_order": "none"}, "notes_on_the_results": {"notes": ["The remaining notes are on the crystal's structure and ground state.", "Learned potentials relaxed some other structures of this formula and put them higher, and DFT didn't calculate them, so one may still be lower."]}, "run_times": {"this_property": ["The learned potential PET-OMat, first guess at the structure, which DFT may not use (14 atoms): 10 s on 4 vCPUs (Intel Xeon).", "The learned potential PET-OMat, screening and relaxations of candidate slabs, 3 runs (at most 128 atoms): from 49 s (1 face) to 6.1 min (12 faces) on 16 vCPUs, summing to 7.8 min.", "r²SCAN single point, 6 runs (cell with vacuum): from 6 s (28 atoms, 18 k-points) to 31 s (42 atoms, 12 k-points) on 16 vCPUs, summing to 1.9 min.", "r²SCAN single point, 10 runs: from 6 s (14 atoms, 54 k-points) to 2.2 min (56 atoms, 6 k-points, cell with vacuum) on 4 vCPUs, summing to 5.7 min.", "r²SCAN relaxation in a fixed cell, 6 runs (cell with vacuum): from 7 s (28 atoms, 15 k-points, 2 steps) to 62 s (42 atoms, 10 k-points, 6 steps) on 16 vCPUs, summing to 2.8 min.", "r²SCAN relaxation in a fixed cell, 2 runs (cell with vacuum): 49 s (14 atoms, 15 k-points, 4 steps) and 1.7 min (56 atoms, 4 k-points, 5 steps) on 4 vCPUs (Intel Xeon).", "r²SCAN single point with band energies, 4 runs (cell with vacuum): from 49 s (28 atoms, 18 k-points, bands at 26 k-points) to 1.7 min (42 atoms, 12 k-points, bands at 21 k-points) on 16 vCPUs, summing to 4.2 min.", "r²SCAN single point with band energies, 2 runs (14 atoms, bands at 1 k-point): 11 s (20 k-points) and 18 s (30 k-points) on 4 vCPUs (Intel Xeon).", "HSE06 single point with band energies (14 atoms, 20 k-points, bands at 3 k-points): 19 s on 16 vCPUs (Intel Xeon).", "HSE06 single point, 4 runs (cell with vacuum): from 28 s (14 atoms, 8 k-points) to 2.4 min (56 atoms, 2 k-points) on 16 vCPUs (Intel Xeon), summing to 4.3 min.", "Together these used 6.3 vCPU-hours.", "These runs were for 4 cuts of its faces together."]}}